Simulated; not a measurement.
{"series": "direct exchange between the top two layers, as the dopant changes (crystal: Si; face: (001)-2×1; cover: H)", "what_changes": "the dopant", "about": "These values are gathered from the members' own records, and the series may have further members that aren't given here. A pair of members is compared in the methods that have both. The methods disagree on it if two put it in opposite orders, each by more than any stated margin, and it's otherwise too close to tell if one is within that margin. Signs are counted likewise. A percentage is null where the mean size is within the margin. Agreement between methods doesn't show that they're right.", "quantities": [{"quantity": "the barrier from the lowest earlier minimum on the surface to the saddle, in eV", "methods_and_checks": ["Plane-wave PAW DFT on slabs in the DFT code, with no zero-point terms. A learned potential proposed the structures, r²SCAN+rVV10 converged them, and any other method is a single point on those. This sort of step hasn't been checked against measurements. Where 17 of our saddles' energies from the gas were set against experiments, mostly for small molecules on silicon and metals, r²SCAN+rVV10 was off by 0.38 eV on average (70% of their mean size), and too low in 16. On the same structures the error was 0.30 eV (55%) in rev-vdW-DF2, 0.28 eV (51%) in RPBE. RPBE has no dispersion term, so can put a state that dispersion binds, as it does a large adsorbed molecule, far too high. The methods' agreement is therefore also counted without it. A value “on a cluster” is a hybrid's on the slab, corrected to the named method on a cluster that is cut from it, and so isn't independent of that hybrid's."], "members": [{"member": "C", "note": "Its own record lists a doubt.", "r²SCAN+rVV10": 3.01, "HSE06-D3(BJ)": 2.94, "rev-vdW-DF2": 2.78, "RPBE": 2.8}, {"member": "Ge", "note": "Its own record lists a doubt. In one of its states a bare dimer is flat, and the methods disagree on what that costs.", "r²SCAN+rVV10": 3.59, "HSE06-D3(BJ)": 3.71, "rev-vdW-DF2": 3.42, "RPBE": 3.43}, {"member": "Sn", "r²SCAN+rVV10": 3.11, "HSE06-D3(BJ)": 3.12, "rev-vdW-DF2": 2.77, "RPBE": 2.69, "ωB97M-V on a cluster": 3.45}], "agreement": {"margin": 0.03, "all methods but RPBE and ωB97M-V on a cluster": {"on_each_member's_sign": {"agree": 3, "disagree": 0}, "on_each_pair's_order": {"agree": 2, "disagree": 0, "too_close_to_tell": 1}}, "all methods": {"on_each_member's_sign": {"agree": 3, "disagree": 0}, "on_each_pair's_order": {"agree": 2, "disagree": 1}}, "HSE06-D3(BJ) against r²SCAN+rVV10": {"on_each_member's_sign": {"agree": 3, "disagree": 0}, "on_each_pair's_order": {"agree": 3, "disagree": 0}, "mean_difference": 0.02, "mean_absolute_difference_as_percent_of_the_mean_size": 2.1, "mean_absolute_difference_in_changes_between_members_as_percent_of_their_mean_size": 32.8}, "rev-vdW-DF2 against r²SCAN+rVV10": {"on_each_member's_sign": {"agree": 3, "disagree": 0}, "on_each_pair's_order": {"agree": 2, "disagree": 0, "too_close_to_tell": 1}, "mean_difference": -0.247, "mean_absolute_difference_as_percent_of_the_mean_size": 7.6, "mean_absolute_difference_in_changes_between_members_as_percent_of_their_mean_size": 29.3}, "RPBE against r²SCAN+rVV10": {"on_each_member's_sign": {"agree": 3, "disagree": 0}, "on_each_pair's_order": {"agree": 2, "disagree": 1}, "mean_difference": -0.263, "mean_absolute_difference_as_percent_of_the_mean_size": 8.1, "mean_absolute_difference_in_changes_between_members_as_percent_of_their_mean_size": 44.8}}}, {"quantity": "the largest rise on the whole way from the reactants to the products, any desorption included, in eV", "methods_and_checks": ["Plane-wave PAW DFT on slabs in the DFT code, with no zero-point terms. A learned potential proposed the structures, r²SCAN+rVV10 converged them, and any other method is a single point on those. This sort of step hasn't been checked against measurements. Where 17 of our saddles' energies from the gas were set against experiments, mostly for small molecules on silicon and metals, r²SCAN+rVV10 was off by 0.38 eV on average (70% of their mean size), and too low in 16. On the same structures the error was 0.30 eV (55%) in rev-vdW-DF2, 0.28 eV (51%) in RPBE. RPBE has no dispersion term, so can put a state that dispersion binds, as it does a large adsorbed molecule, far too high. The methods' agreement is therefore also counted without it. A value “on a cluster” is a hybrid's on the slab, corrected to the named method on a cluster that is cut from it, and so isn't independent of that hybrid's."], "members": [{"member": "C", "note": "Its own record lists a doubt.", "r²SCAN+rVV10": 3.01, "HSE06-D3(BJ)": 2.94, "rev-vdW-DF2": 2.78, "RPBE": 2.8}, {"member": "Ge", "note": "Its own record lists a doubt. In one of its states a bare dimer is flat, and the methods disagree on what that costs.", "r²SCAN+rVV10": 3.59, "HSE06-D3(BJ)": 3.71, "rev-vdW-DF2": 3.42, "RPBE": 3.43}, {"member": "Sn", "r²SCAN+rVV10": 3.11, "HSE06-D3(BJ)": 3.12, "rev-vdW-DF2": 2.77, "RPBE": 2.69, "ωB97M-V on a cluster": 3.45}], "agreement": {"margin": 0.03, "all methods but RPBE and ωB97M-V on a cluster": {"on_each_member's_sign": {"agree": 3, "disagree": 0}, "on_each_pair's_order": {"agree": 2, "disagree": 0, "too_close_to_tell": 1}}, "all methods": {"on_each_member's_sign": {"agree": 3, "disagree": 0}, "on_each_pair's_order": {"agree": 2, "disagree": 1}}, "HSE06-D3(BJ) against r²SCAN+rVV10": {"on_each_member's_sign": {"agree": 3, "disagree": 0}, "on_each_pair's_order": {"agree": 3, "disagree": 0}, "mean_difference": 0.02, "mean_absolute_difference_as_percent_of_the_mean_size": 2.1, "mean_absolute_difference_in_changes_between_members_as_percent_of_their_mean_size": 32.8}, "rev-vdW-DF2 against r²SCAN+rVV10": {"on_each_member's_sign": {"agree": 3, "disagree": 0}, "on_each_pair's_order": {"agree": 2, "disagree": 0, "too_close_to_tell": 1}, "mean_difference": -0.247, "mean_absolute_difference_as_percent_of_the_mean_size": 7.6, "mean_absolute_difference_in_changes_between_members_as_percent_of_their_mean_size": 29.3}, "RPBE against r²SCAN+rVV10": {"on_each_member's_sign": {"agree": 3, "disagree": 0}, "on_each_pair's_order": {"agree": 2, "disagree": 1}, "mean_difference": -0.263, "mean_absolute_difference_as_percent_of_the_mean_size": 8.1, "mean_absolute_difference_in_changes_between_members_as_percent_of_their_mean_size": 44.8}}}, {"quantity": "the reaction energy, in eV", "methods_and_checks": ["Plane-wave PAW DFT on slabs in the DFT code, with no zero-point terms. A learned potential proposed the structures, r²SCAN+rVV10 converged them, and any other method is a single point on those. This sort of step hasn't been checked against measurements. Where 17 of our saddles' energies from the gas were set against experiments, mostly for small molecules on silicon and metals, r²SCAN+rVV10 was off by 0.38 eV on average (70% of their mean size), and too low in 16. On the same structures the error was 0.30 eV (55%) in rev-vdW-DF2, 0.28 eV (51%) in RPBE. RPBE has no dispersion term, so can put a state that dispersion binds, as it does a large adsorbed molecule, far too high. The methods' agreement is therefore also counted without it. A value “on a cluster” is a hybrid's on the slab, corrected to the named method on a cluster that is cut from it, and so isn't independent of that hybrid's."], "members": [{"member": "C", "note": "Its own record lists a doubt.", "r²SCAN+rVV10": -0.45, "HSE06-D3(BJ)": -0.5, "rev-vdW-DF2": -0.38, "RPBE": -0.46, "ωB97M-V on a cluster": -0.38}, {"member": "Ge", "note": "Its own record lists a doubt. In one of its states a bare dimer is flat, and the methods disagree on what that costs.", "r²SCAN+rVV10": 0.11, "HSE06-D3(BJ)": 0.1, "rev-vdW-DF2": 0.1, "RPBE": 0.09, "ωB97M-V on a cluster": 0.14}, {"member": "Sn", "r²SCAN+rVV10": 0.04, "HSE06-D3(BJ)": 0.05, "rev-vdW-DF2": 0.02, "RPBE": -0.01, "ωB97M-V on a cluster": 0.1}], "agreement": {"margin": 0.03, "all methods but RPBE and ωB97M-V on a cluster": {"on_each_member's_sign": {"agree": 2, "disagree": 0, "too_close_to_tell": 1}, "on_each_pair's_order": {"agree": 3, "disagree": 0}}, "all methods": {"on_each_member's_sign": {"agree": 2, "disagree": 0, "too_close_to_tell": 1}, "on_each_pair's_order": {"agree": 3, "disagree": 0}}, "HSE06-D3(BJ) against r²SCAN+rVV10": {"on_each_member's_sign": {"agree": 3, "disagree": 0}, "on_each_pair's_order": {"agree": 3, "disagree": 0}, "mean_difference": -0.0167, "mean_absolute_difference_as_percent_of_the_mean_size": 11.7, "mean_absolute_difference_in_changes_between_members_as_percent_of_their_mean_size": 10.7}, "rev-vdW-DF2 against r²SCAN+rVV10": {"on_each_member's_sign": {"agree": 2, "disagree": 0, "too_close_to_tell": 1}, "on_each_pair's_order": {"agree": 3, "disagree": 0}, "mean_difference": 0.0133, "mean_absolute_difference_as_percent_of_the_mean_size": 16.7, "mean_absolute_difference_in_changes_between_members_as_percent_of_their_mean_size": 16.1}, "RPBE against r²SCAN+rVV10": {"on_each_member's_sign": {"agree": 2, "disagree": 0, "too_close_to_tell": 1}, "on_each_pair's_order": {"agree": 3, "disagree": 0}, "mean_difference": -0.0267, "mean_absolute_difference_as_percent_of_the_mean_size": 13.3, "mean_absolute_difference_in_changes_between_members_as_percent_of_their_mean_size": 7.1}, "ωB97M-V on a cluster against r²SCAN+rVV10": {"on_each_member's_sign": {"agree": 3, "disagree": 0}, "on_each_pair's_order": {"agree": 3, "disagree": 0}, "mean_difference": 0.0533, "mean_absolute_difference_as_percent_of_the_mean_size": 26.7, "mean_absolute_difference_in_changes_between_members_as_percent_of_their_mean_size": 7.1}}}]}